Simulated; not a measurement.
{"formula": "Ba5Au2O8", "space_group": "I4/mmm", "property": "electronic permittivity and Born charges", "method": {"name": "HSE06 perturbation theory, with the ions held, on the structure from r²SCAN", "program": "dft", "known_error": "In our tests of HSE06 on 19 crystals without moments, the electronic permittivity was typically 2% from the measured one, and at worst 35% too low."}, "notes": ["The indices and the reflectance, at normal incidence, hold well below the gap and above the vibrations, and the polarisability is by Clausius and Mossotti's relation. A single permittivity is a mean over directions, and the single index and the reflectance follow from the mean electronic permittivity. The principal indices are listed lowest first, and the birefringence is their spread.", "Tensors have x along a and y in the plane of a and b, and a Born tensor is that of the atom at its site's listed position, with a row for each direction of the field. An element's sites are numbered in the structure's order.", "The structure's stability wasn't tested in HSE06.", "The values leave out spin–orbit coupling.", "The remaining notes are on the crystal's structure and ground state.", "In our tests on compounds of Rh, Ir, Pd, Pt or Au with oxygen or a halogen, the gap in r²SCAN was typically 30 to 50% narrower than HSE06's, which may itself be too wide."], "structure": {"cell": {"a": 8.662, "c": 7.01}, "sites": [["Ba", "2a", 0, 0, 0], ["Ba", "8h", 0.2775, 0.2775, 0], ["Au", "4d", 0, 0.5, 0.25], ["O", "16n", 0, 0.2647, 0.2352]], "relaxed_in": "r²SCAN", "starting_structure": "a calculated one, made by putting other elements into a structure from the Materials Project or the Crystallography Open Database and relaxing it with the learned potential PET-OMat"}, "values": {"electronic_permittivity": 4.27, "refractive_index": 2.07, "principal_refractive_indices": [1.95, 2.12, 2.12], "birefringence": 0.17, "reflectance_below_the_gap": 0.121, "electronic_polarisability_Å3_per_formula_unit": 32.7, "electronic_permittivity_tensor": [[4.5, 0, 0], [0, 4.5, 0], [0, 0, 3.8]], "born_charges_e": [{"site": "Ba1", "mean": 3.29, "tensor": [[3.61, 0, 0], [0, 3.61, 0], [0, 0, 2.66]]}, {"site": "Ba2", "mean": 2.77, "tensor": [[2.62, -1.0, 0], [-1.0, 2.62, 0], [0, 0, 3.08]]}, {"site": "Au", "mean": 1.48, "tensor": [[2.35, 0, 0], [0, 2.35, 0], [0, 0, -0.26]]}, {"site": "O", "mean": -2.17, "tensor": [[-1.85, 0, 0], [0, -2.84, -0.18], [0, -0.13, -1.81]]}]}, "ground_state": {"method": "r²SCAN", "program": "dft", "energy_above_hull_meV_per_atom": 0, "magnetic_order": "none"}, "run_times": {"this_property": ["HSE06 single point (15 atoms, 3×3×3 k-mesh): 17 s on 16 vCPUs (Intel Xeon).", "HSE06 DFPT permittivity and Born charges with their ground state (15 atoms, 3×3×3 k-mesh, further k-points of its own for the field's response): 83 s on 16 vCPUs (Intel Xeon).", "Together these used 27 vCPU-minutes."]}}